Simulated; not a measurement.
{"formula": "Sr5Au2N2", "space_group": "C2/m", "property": "orbital make-up of the electronic states", "method": {"name": "r²SCAN+rVV10, with Löwdin's projections of the states", "program": "our DFT code", "known_error": "In our tests on 61 crystals, our DFT code and VASP agreed within 0.05 eV on a centre and 1 point on a share nine times in ten, but another choice of orbitals often changes a share by 10 to 60% of itself, and typically moves a centre by 0.1 eV, or by 0.3 for an early metal's d and 0.7 for a metal's p."}, "notes": ["Our DFT code projects the states on free atoms' orbitals, made orthogonal by Löwdin's method, and our own script averages over energy, so counts and shares are approximate.", "A shell's centre is the mean energy of the middle 80% of its filled states, over all its element's atoms, and its marks are the means around their 10% and 90% points. Its count includes its share of the bonds, so a formally empty shell has one too.", "What a shell has below the lowest energy that is counted, as in the 2s bands of N, O and F, is left out, so its count can be short.", "Energies are from the Fermi level, and states are counted down to −12 eV. A shell may have gaps between its marks, so its centre is a mean and needn't be a level. Weight in a distant band can pull a mark far out, and the centre too.", "Densities of states are of both spins, and are converged to about 5%, except beside narrow peaks and in dips. Those at the Fermi level are averaged over about 0.1 eV, so beside a steep edge they take in its tail.", "The rest of the states lies in shells that aren't named, such as most elements' outer s, or in no orbital, as between the atoms. Most metals' empty p shells aren't projected on, so their neighbours' counts and shares take in part of that weight.", "The empty d shell of Sr is projected on for the shares, and not for the counts.", "The d shell of Sr is wide enough to take in part of the neighbours' states, so its weight at the Fermi level can be too high.", "These states are calculated without spin–orbit coupling, which would split Au 5d."], "values": {"filled_shells": {"Au 5d": {"electrons_per_atom": 9.9, "centre_eV": -4.62, "lower_mark_eV": -5.5, "upper_mark_eV": -4.1}, "N 2p": {"electrons_per_atom": 4.8, "centre_eV": -1.28, "lower_mark_eV": -1.9, "upper_mark_eV": -0.8}}, "states_at_the_fermi_level_per_eV_per_atom": 0.3, "mean_states_per_eV_per_atom_in_ranges_from_the_fermi_level": {"−1.5 to 0 eV": 0.73, "−0.3 to 0 eV": 0.34, "0 to 0.3 eV": 0.23, "0 to 1.5 eV": 0.48}, "shares_at_the_fermi_level_percent": {"Sr 4d": 43, "N 2p": 21, "Au 5d": 1, "the rest": 35}, "states_at_the_fermi_level_per_eV_per_atom_of_its_element": {"Sr 4d": 0.23, "Au 5d": 0.02, "N 2p": 0.29}}, "structure": {"cell": {"a": 16.07, "b": 4.47, "c": 7.297, "beta": 94.84}, "sites": [["Sr", "2a", 0, 0, 0], ["Sr", "4i", 0.1235, 0, 0.5963], ["Sr", "4i", 0.3197, 0, 0.9323], ["Au", "4i", 0.4759, 0, 0.676], ["N", "4i", 0.1565, 0, 0.9154]], "relaxed_in": "r²SCAN+rVV10", "starting_structure": "a calculated one from the Alexandria database"}, "ground_state": {"method": "r²SCAN+rVV10", "program": "our DFT code", "energy_above_hull_meV_per_atom": 81, "magnetic_order": "none"}, "notes_on_the_results": {"notes": ["Within 1.5 eV of the Fermi level the density of states, per eV and atom and averaged over about 0.1 eV, is highest (1.72) at −1.00 eV. It stays above half of that from −1.48 to −0.88 eV. Within 1.5 eV of the Fermi level it is lowest (0.18) at −0.70 eV."]}, "run_times": {"this_property": ["Our DFT code, r²SCAN+rVV10 single point with density of states, 2 runs (9 atoms, 320 k-points, 2,025-point k-mesh for the density of states): 54 to 57 s each on 16 vCPUs (AMD EPYC).", "Of these, the runs added for the analysis of the shells (methods run: r²SCAN+rVV10) used 14 vCPU-minutes.", "Of these, the runs added for the analysis of the Fermi level (methods run: r²SCAN+rVV10) used 15 vCPU-minutes.", "A calculation may also rest on runs that weren't added for it."]}}